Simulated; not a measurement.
{"material": "amorphous Hf₈₀Al₁₅Zr₅ oxynitride with 27% N", "nominal_atomic_percent": {"Al": 5.56, "Hf": 29.67, "N": 16.99, "O": 45.92, "Zr": 1.85}, "how_its_cells_were_made": "The learned potential PET-MAD-S 1.6 cooled 6 melts of about 102 atoms (starting temperature 4400 to 4500 K) at 96 to 99 K/ps, with its pressure corrected to DFT's, to 45% of their starting temperature, and then to 300 K in a few ps. VASP, in r²SCAN+rVV10 without spin, then relaxed each glass's atoms and volume at 0 K. Springs kept the hot anions from pairing. So fast a quench leaves more disorder than a real glass has, and the composition may really crystallise or unmix.", "cells": 6, "density": {"method": "The volume that VASP's r²SCAN+rVV10 gave after the learned potential's quench.", "known_error": "It was 4% from the measured density (root mean square) in 45 oxide glasses and dense films.", "g_per_cm3": 8.92}, "thermal_conductivity": {"method": "Calculated by the harmonic theory of Allen and Feldman, in r²SCAN+rVV10 without spin, by our plane-wave PAW DFT code. That relaxed each cell's atoms again at its volume, to 0.003 eV/Å, and found its force constants by perturbation theory, at 500 eV and Γ. They were interpolated to 4×4×4 wavevectors, with the long-ranged forces of the Born charges. A mode's diffusivity sums its couplings to the others by the heat flux, and we gave that sum's delta function a Gaussian's standard deviation of 1.1 to 1.2 meV, which is four spacings of the lower half of the modes. The modes have Bose–Einstein statistics, and the structure is frozen at every temperature. Anharmonicity, the long free paths of sound waves, any electrons' heat and a film's interfaces are left out.", "known_error": "It usually reads low, and it failed its check on films. For about 55 bulk oxide glasses at room temperature, it gave a median 0.8 of the measured value, and 0.65 to 1.1 for eight in ten. About a quarter of those were measured as diffusivities, which we multiplied by our own heat capacities. For 19 oxide and nitride films the median was 0.8 too, but that range was 0.5 to 1.6, and it predicted the changes between one laboratory's films no better than assuming none. In–Zn and In–Ga–Zn oxides read 0.45 to 0.75, and no oxide of Hf or Zr could be checked. Other temperatures are nearly unchecked, and the cold values can be much lower still, as Si₃N₄'s was at 100 K.", "numerical_tests": "In tests on three to fourteen oxide cells each, other k-points, a higher cutoff or HSE06 moved the value at 300 K by under 2%. Twice the atoms moved Al₂O₃'s by 2%, and SiO₂'s by −1 ± 8%. VASP's force constants, with our own sum, agreed within 3% in two cells.", "cautions": ["Some of these results are doubtful; see the notes after them."], "at_300_k_w_per_m_k": 0.817, "its_standard_error_over_the_cells": 0.01, "by_cell_at_300_k_w_per_m_k": {"1": 0.832, "2": 0.853, "3": 0.793, "4": 0.811, "5": 0.828, "6": 0.785}, "thermal_diffusivity_at_300_k_mm2_per_s": 0.327, "by_temperature_w_per_m_k": {"100 K": 0.396, "150 K": 0.547, "200 K": 0.665, "250 K": 0.753, "300 K": 0.817, "400 K": 0.899, "500 K": 0.945, "600 K": 0.973}, "notes_on_the_results": {"cautions": ["In cells 5 and 6, some interpolated modes away from Γ are imaginary, and are left out."]}}, "minimum_thermal_conductivity": {"method": "Cahill and Pohl's formula, for comparison, with the speeds of sound from Voigt's averages of VASP's r²SCAN+rVV10 elastic constants. For those a learned potential proposed how the ions follow a strain.", "known_error": "For about 75 oxides and nitrides, the value at 300 K was a median 1.0 times the measured one, and 0.7 to 1.6 for eight in ten. Such cells' Young's moduli average about a fifth under the measured ones, so the speeds are probably a tenth low.", "longitudinal_and_transverse_speeds_km_per_s": [5.04, 2.6], "at_300_k_w_per_m_k": 0.95, "at_high_temperature_w_per_m_k": 1.1}, "thermodynamics": {"method": "Our harmonic sums over the same r²SCAN+rVV10 modes of our DFT code, at constant volume.", "known_error": "They weren't checked against measurements. They leave out anharmonicity, expansion, the glass transition and the configurational entropy.", "heat_capacity_j_per_g_k": {"100 K": 0.116, "150 K": 0.172, "200 K": 0.218, "250 K": 0.254, "300 K": 0.28, "400 K": 0.314, "500 K": 0.334, "600 K": 0.346}, "vibrational_entropy_at_300_k_j_per_k_and_mole_of_atoms": 19.5, "zero_point_energy_mev_per_atom": 70.8}, "vibrations": {"method": "Our sums over the same harmonic r²SCAN+rVV10 modes and Allen–Feldman diffusivities of our DFT code, with the cells pooled. A participation ratio is 1 where all atoms share a mode's energy equally.", "known_error": "They weren't checked against measurements. In four cells of various glasses, VASP's wavenumbers agreed within about 5 cm⁻¹ (root mean square). So small a cell describes the lowest band poorly, and overstates a localised mode's participation ratio.", "columns": ["per cent of the modes", "their mean diffusivity in mm²/s", "per cent of the conductivity at 300 K", "their mean participation ratio at Γ", "per cent of the infrared intensity at Γ, by the Born charges of every cell"], "by_wavenumber_per_cm": {"0 to 50": [1.6, 0.89, 6.0, 0.14, 0.2], "50 to 100": [7.8, 0.471, 15.0, 0.22, 0.7], "100 to 150": [10.5, 0.37, 15.5, 0.24, 1.5], "150 to 200": [8.6, 0.322, 10.7, 0.29, 2.5], "200 to 250": [7.3, 0.245, 6.7, 0.32, 5.1], "250 to 300": [6.3, 0.244, 5.4, 0.31, 10.0], "300 to 350": [6.3, 0.291, 6.3, 0.33, 11.9], "350 to 400": [6.4, 0.309, 6.3, 0.33, 11.9], "400 to 450": [6.7, 0.309, 6.1, 0.32, 12.5], "450 to 500": [6.9, 0.309, 5.8, 0.32, 11.1], "500 to 550": [6.7, 0.293, 4.9, 0.31, 10.5], "550 to 600": [5.7, 0.283, 3.7, 0.29, 6.1], "600 to 650": [4.6, 0.274, 2.6, 0.27, 4.8], "650 to 700": [3.9, 0.273, 2.0, 0.27, 2.8], "700 to 750": [3.9, 0.239, 1.5, 0.23, 3.0], "750 to 800": [3.3, 0.193, 0.9, 0.16, 2.0], "800 to 850": [2.4, 0.134, 0.4, 0.11, 2.0], "850 to 900": [0.8, 0.092, 0.1, 0.07, 0.8], "900 to 950": [0.3, 0.031, 0.0, 0.02, 0.5], "950 to 1000": [0.1, 0.034, 0.0, 0.01, 0.1]}}, "dielectric_response": {"method": "Perturbation theory in r²SCAN+rVV10 by our DFT code, on a shifted 2×2×2 mesh, with the ions' part from the harmonic modes at Γ. One soft mode can dominate that part in a cell, so these are medians over every cell.", "known_error": "These weren't themselves checked against measurements. In 356 oxide cells both constants were a median 2% above those of a method in VASP, whose static constant erred by about 25% against measured oxides. That one was 1.6 to 1.8 times too high for five of nine films with much La or Zr, and only 0.4 to 0.6 of the four highest measured constants, those of Nb₂O₅, SrTa₂O₆, LaLuO₃ and a bismuth borate.", "electronic_dielectric_constant": 5.09, "static_dielectric_constant": 22.4, "mean_born_charges_e": {"Al": 2.97, "Hf": 4.85, "N": -3.14, "O": -2.54, "Zr": 4.98}}, "run_times": ["r²SCAN+rVV10 relaxation, perturbation theory with a field and Allen–Feldman sums in our DFT code, 6 runs (97 to 105 atoms): 763 to 926 s each on 16 vCPUs (AMD EPYC)."]}